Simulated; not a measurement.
{"formula": "Sc3Rh2In", "space_group": "P4/mmm", "property": "Bader charges", "method": {"name": "r²SCAN, with Bader's analysis of the density", "program": "our DFT code", "known_error": "In our tests on over 100 crystals, our DFT code's and VASP's mean charges of an element differed by 0.01 e in the median, and by about 0.3 e at most, in perchlorates, where our DFT code's match a calculation with all the electrons."}, "notes": ["Sites are numbered by element in the order of the structure's list, and are given only where an element's atoms differ by 0.05 e or more.", "A Bader charge is not an oxidation state: in a salt it's usually smaller, and in an alloy it also counts how the atoms share the space.", "Our own script averages the atoms' charges, and gives any maximum of the density on a bond between two like atoms of a non-metal or metalloid to those atoms.", "Electrons between the atoms, as in an electride, count as an atom's unless the density has a maximum there."], "values": {"mean_charges_e": {"Sc": 1.51, "Rh": -1.73, "In": -1.08}, "charges_of_unlike_sites_e": {"Sc1": 1.58, "Sc2": 1.48}, "mean_basin_volumes_Å3": {"Sc": 11.2, "Rh": 24.2, "In": 29.8}}, "structure": {"cell": {"a": 3.175, "c": 11.083}, "sites": [["Sc", "1a", 0, 0, 0], ["Sc", "2g", 0, 0, 0.2961], ["Rh", "2h", 0.5, 0.5, 0.151], ["In", "1d", 0.5, 0.5, 0.5]], "relaxed_in": "r²SCAN", "starting_structure": "a calculated one from the Alexandria database"}, "ground_state": {"method": "r²SCAN", "program": "our DFT code", "energy_above_hull_meV_per_atom": 20, "magnetic_order": "none"}, "run_times": {"this_property": ["Our DFT code, r²SCAN single point with Bader charges (6 atoms, 726 k-points): 14 s on 4 vCPUs (AMD EPYC)."]}}